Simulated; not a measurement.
{"series": "Ti in place of Sc at the grain boundaries of Al3Sc (L12)", "what_changes": "the boundary", "about": "These values are gathered from the members' own records, and the series may have further members that aren't given here. A pair of members is compared in the methods that have both. The methods disagree on it if two put it in opposite orders, each by more than any stated margin, and it's otherwise too close to tell if one is within that margin. Signs are counted likewise. A percentage is null where the mean size is within the margin. Agreement between methods doesn't show that they're right.", "quantities": [{"quantity": "segregation energy, in eV: the guest's lowest form at the boundary less its lowest in the bulk, so negative where it's bound", "methods_and_checks": ["r²SCAN relaxations, from a learned potential's search, with the other methods as single points on those structures, scaled to their own lattices. They're at 0 K, with one guest in a small periodic cell. A guest is kept to its named sort of site, in the bulk too, though it may prefer another. In our tests on 6 cases in conducting compounds, twice the area moved the lowest segregation energy by 0.03 eV on average (3% of the mean size, and at most 0.05 eV), and the change in the work of separation by 0.02 eV on average (2% of the mean size, and at most 0.03 eV). Harder searches on other potentials found a form over 0.05 eV lower, in the bulk or at the boundary, in 1 of 20 random cases, and on the faces in 1 of 20. The wider cells were of NiAl, RuAl and TiN, the searches were in those, ZrN and TaN, and neither had a silicide or an antisite. Too few measurements could be compared to pass or fail our segregation energies in conducting compounds. Against the only one, a loosely measured free energy in NiAl, r²SCAN bound the guest too strongly, by 438% of the measured size."], "members": [{"member": "Σ11 (113)[1-10] symmetric tilt boundary", "r²SCAN": -0.18, "PBEsol": -0.18, "RPBE": -0.17}, {"member": "Σ5 (210)[001] symmetric tilt boundary", "r²SCAN": -0.05, "PBEsol": -0.06, "RPBE": -0.05}, {"member": "Σ3 (112)[1-10] symmetric tilt boundary", "r²SCAN": -0.45, "PBEsol": -0.44, "RPBE": -0.41}, {"member": "Σ5 (310)[001] symmetric tilt boundary", "r²SCAN": -0.25, "PBEsol": -0.24, "RPBE": -0.23}], "agreement": {"margin": 0.05, "all methods": {"on_each_member's_sign": {"agree": 3, "disagree": 0, "too_close_to_tell": 1}, "on_each_pair's_order": {"agree": 6, "disagree": 0}}, "PBEsol against r²SCAN": {"on_each_member's_sign": {"agree": 3, "disagree": 0, "too_close_to_tell": 1}, "on_each_pair's_order": {"agree": 6, "disagree": 0}, "mean_difference": 0.0025, "mean_absolute_difference_as_percent_of_the_mean_size": 3.2, "mean_absolute_difference_in_changes_between_members_as_percent_of_their_mean_size": 5.5}, "RPBE against r²SCAN": {"on_each_member's_sign": {"agree": 3, "disagree": 0, "too_close_to_tell": 1}, "on_each_pair's_order": {"agree": 6, "disagree": 0}, "mean_difference": 0.0175, "mean_absolute_difference_as_percent_of_the_mean_size": 7.5, "mean_absolute_difference_in_changes_between_members_as_percent_of_their_mean_size": 10.2}}}, {"quantity": "change in the ideal work of separation, in eV for each guest, when the boundary is parted into two free faces, with the guest in its lowest form on or just under either face", "methods_and_checks": ["r²SCAN relaxations, from a learned potential's search, with the other methods as single points on those structures, scaled to their own lattices. They're at 0 K, with one guest in a small periodic cell. A guest is kept to its named sort of site, in the bulk too, though it may prefer another. In our tests on 6 cases in conducting compounds, twice the area moved the lowest segregation energy by 0.03 eV on average (3% of the mean size, and at most 0.05 eV), and the change in the work of separation by 0.02 eV on average (2% of the mean size, and at most 0.03 eV). Harder searches on other potentials found a form over 0.05 eV lower, in the bulk or at the boundary, in 1 of 20 random cases, and on the faces in 1 of 20. The wider cells were of NiAl, RuAl and TiN, the searches were in those, ZrN and TaN, and neither had a silicide or an antisite. Too few measurements could be compared to pass or fail our changes to cohesion in conducting compounds. r²SCAN had the right sign for 0 of 2 guests that mechanical tests find to strengthen NiAl's boundaries, or for 2 of 2 with the guest left where the cut finds it. No other compound was checked."], "members": [{"member": "Σ11 (113)[1-10] symmetric tilt boundary", "r²SCAN": 0.03, "PBEsol": 0.05, "RPBE": 0.04}, {"member": "Σ5 (210)[001] symmetric tilt boundary", "r²SCAN": -0.1, "PBEsol": -0.09, "RPBE": -0.08}, {"member": "Σ3 (112)[1-10] symmetric tilt boundary", "note": "In r²SCAN, on the faces, the cell without the guest is magnetic, which may be an artefact. ", "r²SCAN": 0.11, "PBEsol": 0.1, "RPBE": 0.1}, {"member": "Σ5 (310)[001] symmetric tilt boundary", "r²SCAN": 0.12, "PBEsol": 0.11, "RPBE": 0.11}], "agreement": {"margin": 0.05, "all methods": {"on_each_member's_sign": {"agree": 3, "disagree": 0, "too_close_to_tell": 1}, "on_each_pair's_order": {"agree": 4, "disagree": 0, "too_close_to_tell": 2}}, "PBEsol against r²SCAN": {"on_each_member's_sign": {"agree": 3, "disagree": 0, "too_close_to_tell": 1}, "on_each_pair's_order": {"agree": 4, "disagree": 0, "too_close_to_tell": 2}, "mean_difference": 0.0025, "mean_absolute_difference_as_percent_of_the_mean_size": 13.9, "mean_absolute_difference_in_changes_between_members_as_percent_of_their_mean_size": 14.9}, "RPBE against r²SCAN": {"on_each_member's_sign": {"agree": 3, "disagree": 0, "too_close_to_tell": 1}, "on_each_pair's_order": {"agree": 5, "disagree": 0, "too_close_to_tell": 1}, "mean_difference": 0.0025, "mean_absolute_difference_as_percent_of_the_mean_size": 13.9, "mean_absolute_difference_in_changes_between_members_as_percent_of_their_mean_size": 14.9}}}]}